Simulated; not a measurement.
{"material": "amorphous Ge₂₃Sb₁₁Se₅₃S₁₃", "family": "infrared chalcogenide glasses", "design": {"base": "Se", "second": "Sb", "second_percent": 11, "third": "Ge", "third_percent": 23, "fourth": "S", "fourth_percent": 13}, "nominal_atomic_percent": {"Ge": 23.0, "S": 13.0, "Sb": 11.0, "Se": 53.0}, "method": "One cell of this glass, which learned potentials quenched from the melt and DFT then relaxed. One cell's values scatter about the glass's. The melts were cooled under a load, which was chosen to bring six trial glasses near their measured densities. So fast a quench leaves more disorder than a real glass has, and the composition may really crystallise or unmix. VASP then calculated the cells in r²SCAN+rVV10 at one k-point, without spin. A cell counts as relaxed if no force is over 0.15 eV/Å. A learned potential proposes how the ions follow a strain or a field, and directions in which it slides are pinned. That can leave one cell's modulus a fifth too high. The moduli are Voigt's averages, an upper bound. Neighbours are counted within 0.4 Å of the sum of their covalent radii but not across four-membered rings, and their means are over the atoms. The mean bond length averages each kind of bond's median. The formation energy is from the elements' crystals and molecules, whose runs had their own cutoff and k-meshes, with no correction. The electrons' responses are plain r²SCAN's. The spectrum is of independent electrons on a finer mesh, with the empty bands raised by HSE06's shift. Tauc's line is fitted where α is 100,000 to 400,000 per cm. The index is at 1550 nm, from that spectrum alone. The index leaves out the defects' absorption, below the Tauc gap or under 0.25 eV in r²SCAN. A nearly gapless cell's index can be a fifth from the others'.", "check_against_measurements": {"summary": "Against measurements on chalcogenide films and glasses, this method's mean error, and its root-mean-square error in a change, were: density 3% low and 4% (32 cases, and 1 with no value); Young's modulus 14% low and 20% (32 cases); index 7% high and 11% (18 cases); dielectric constant κ 4% high and 24% (8 cases, and 2 with no value); Tauc gap 22% low and 29% (27 cases). Over amorphous materials of all sorts, they were 1% high and 2% for 50 bond lengths, and 1% high and 13% for 53 coordination numbers. Between like materials the Tauc gap did no better than predicting no change. There were too few cases to judge dielectric constant κ. No formation energy or thermal conductivity was compared.", "properties": {"density": {"bar": "met", "least_change_taken_as_resolved": "10%"}, "Young's modulus": {"bar": "missed, with an error in a change of 20%, against a bar of 13% and 44% for predicting no change", "least_change_taken_as_resolved": "22%"}, "refractive index": {"bar": "missed, with an error in a change of 11%, against a bar of 3.5% and 22% for predicting no change", "least_change_taken_as_resolved": "13%"}, "mean bond length": {"bar": "missed, with an error in a change of 2.7% among films, against a bar of 2% and 22% for predicting no change", "least_change_taken_as_resolved": "4%"}, "mean coordination number": {"bar": "missed, with an error in a change of 13% (15% among films), against a bar of 10% and 69% for predicting no change", "least_change_taken_as_resolved": "17%"}}, "failed": {"Tauc gap, between like materials": "an error in a change of 29%, against a bar of 9% and 24% for predicting no change"}}, "atoms_in_the_cell": {"Ge": 23, "S": 13, "Sb": 12, "Se": 54}, "density_g_per_cm3": 4.177, "youngs_modulus_gpa": 14.217, "mean_coordination": 2.569, "mean_bond_length_angstrom": 2.417, "formation_energy_ev_per_atom": -0.22, "static_dielectric_constant": 8.848, "refractive_index": 2.484, "tauc_gap_ev": 2.031, "bulk_modulus_gpa": 11.163, "shear_modulus_gpa": 5.52, "electronic_dielectric_constant": 6.015, "hse06_gap_between_levels_at_gamma_ev": 1.831, "failures": [], "structure_from_the_learned_potential": {"cubic_cell_side_angstrom": 14.471, "positions_angstrom": {"Ge": [[3.461, 0.36, 4.865], [12.457, 11.802, 4.344], [8.338, 4.276, 11.938], [1.567, 8.902, 0.146], [5.637, 11.352, 6.387], [11.413, 6.797, 6.765], [0.41, 0.072, 14.077], [6.888, 11.032, 2.898], [11.859, 4.5, 4.864], [14.014, 3.947, 2.274], [9.402, 10.018, 0.678], [4.723, 0.225, 7.634], [6.367, 11.669, 13.893], [6.953, 4.136, 2.547], [12.245, 2.312, 0.581], [8.395, 2.489, 0.382], [2.004, 0.009, 2.182], [11.587, 0.933, 5.198], [1.914, 6.418, 1.683], [2.922, 2.581, 9.69], [0.436, 10.126, 3.366], [9.913, 9.187, 9.371], [5.351, 8.287, 7.995]], "S": [[2.431, 0.911, 0.185], [10.634, 0.797, 7.237], [2.26, 3.568, 7.808], [2.119, 1.675, 3.692], [5.336, 5.564, 2.016], [6.665, 9.388, 6.561], [13.579, 1.791, 2.315], [14.05, 4.667, 4.359], [13.031, 6.942, 12.304], [0.624, 13.03, 12.499], [12.341, 4.547, 0.899], [7.567, 2.343, 12.787], [6.809, 12.655, 1.364]], "Sb": [[12.954, 1.198, 8.193], [11.638, 8.917, 12.692], [7.006, 7.431, 2.387], [13.543, 10.149, 7.461], [9.384, 11.79, 11.991], [2.713, 13.879, 11.584], [10.959, 12.658, 8.8], [5.705, 5.969, 10.76], [2.425, 6.02, 7.633], [11.859, 5.689, 10.563], [1.216, 5.452, 11.807], [3.439, 10.062, 11.666]], "Se": [[8.871, 4.664, 1.183], [1.276, 0.938, 9.993], [10.676, 3.952, 12.134], [9.64, 7.896, 11.336], [13.447, 1.692, 13.115], [2.16, 10.512, 1.797], [13.439, 7.512, 7.713], [13.978, 4.12, 10.407], [0.307, 12.05, 4.848], [3.707, 13.154, 3.196], [3.411, 10.655, 5.878], [2.095, 7.129, 9.969], [10.574, 2.727, 3.975], [13.581, 13.201, 8.655], [11.075, 13.612, 3.7], [6.836, 12.514, 4.749], [5.068, 1.539, 9.557], [9.442, 7.857, 7.481], [10.444, 11.999, 0.066], [11.394, 10.583, 6.097], [6.66, 1.884, 1.929], [0.002, 13.343, 1.611], [12.678, 10.258, 2.557], [12.091, 10.304, 9.703], [7.166, 13.131, 12.248], [6.371, 8.461, 10.096], [7.057, 6.771, 4.934], [8.511, 11.027, 9.222], [3.174, 9.336, 7.819], [0.975, 9.666, 12.495], [0.75, 8.129, 4.685], [1.691, 4.136, 1.28], [13.847, 1.257, 5.756], [7.584, 4.483, 4.81], [5.26, 9.333, 2.791], [5.986, 12.767, 8.256], [7.414, 9.547, 13.842], [7.135, 6.031, 12.985], [3.353, 7.329, 0.009], [9.029, 9.993, 3.028], [5.444, 1.357, 5.665], [2.725, 11.866, 9.958], [10.247, 1.015, 0.605], [11.07, 6.688, 4.416], [5.044, 5.975, 7.543], [7.627, 4.534, 9.717], [2.69, 7.142, 3.851], [3.992, 11.589, 13.748], [14.358, 7.543, 1.117], [11.573, 4.458, 7.219], [3.217, 3.733, 11.711], [10.736, 13.814, 11.129], [2.501, 14.239, 6.956], [10.605, 7.994, 0.413]]}}, "structure_relaxed_by_dft": {"cubic_cell_side_angstrom": 14.591, "positions_angstrom": {"Ge": [[3.431, 0.317, 4.959], [12.548, 11.901, 4.393], [8.47, 4.254, 11.969], [1.623, 8.993, 0.116], [5.608, 11.396, 6.424], [11.512, 6.821, 6.91], [0.402, 0.087, 14.256], [6.92, 11.17, 2.896], [11.971, 4.507, 5.012], [14.164, 4.026, 2.427], [9.483, 10.186, 0.622], [4.681, 0.161, 7.741], [6.395, 11.765, 14.014], [7.09, 4.281, 2.466], [12.42, 2.401, 0.672], [8.563, 2.564, 0.337], [1.989, 14.574, 2.259], [11.732, 0.936, 5.297], [1.92, 6.536, 1.736], [2.918, 2.558, 9.861], [0.404, 10.263, 3.338], [9.974, 9.268, 9.434], [5.314, 8.254, 7.933]], "S": [[2.449, 0.87, 0.254], [10.82, 0.892, 7.379], [2.261, 3.547, 7.975], [2.129, 1.658, 3.76], [5.457, 5.724, 1.991], [6.688, 9.453, 6.627], [13.758, 1.859, 2.406], [14.18, 4.711, 4.533], [13.194, 7.102, 12.359], [0.584, 13.137, 12.686], [12.507, 4.636, 1.026], [7.848, 2.257, 12.832], [6.804, 12.797, 1.358]], "Sb": [[13.164, 1.151, 8.304], [11.753, 9.046, 12.783], [7.119, 7.585, 2.372], [13.649, 10.21, 7.52], [9.374, 11.896, 12.002], [2.67, 13.976, 11.736], [10.987, 12.764, 8.747], [5.835, 5.662, 10.485], [2.405, 6.001, 7.767], [11.936, 5.789, 10.726], [1.236, 5.461, 11.93], [3.558, 10.212, 11.725]], "Se": [[8.949, 4.794, 1.019], [1.258, 0.915, 10.134], [10.794, 4.182, 12.448], [9.739, 8.04, 11.455], [13.583, 1.742, 13.298], [2.129, 10.654, 1.755], [13.539, 7.574, 7.829], [14.101, 4.289, 10.424], [0.276, 12.16, 4.876], [3.641, 13.2, 3.297], [3.386, 10.686, 5.92], [2.337, 7.068, 10.139], [10.714, 2.73, 4.078], [13.634, 13.239, 8.746], [11.148, 13.732, 3.828], [6.811, 12.591, 4.793], [5.041, 1.448, 9.706], [9.533, 7.906, 7.559], [10.495, 12.16, 14.529], [11.516, 10.604, 6.119], [6.816, 2.006, 1.901], [14.52, 13.511, 1.681], [12.741, 10.391, 2.566], [12.136, 10.425, 9.723], [7.142, 13.202, 12.319], [6.344, 8.204, 10.05], [7.26, 6.913, 4.898], [8.534, 11.073, 9.25], [3.174, 9.4, 7.9], [1.114, 9.685, 12.535], [0.651, 8.265, 4.655], [1.726, 4.227, 1.437], [13.998, 1.225, 5.834], [7.827, 4.626, 4.698], [5.332, 9.432, 2.787], [5.935, 12.8, 8.319], [7.481, 9.653, 13.951], [7.004, 5.896, 12.842], [3.402, 7.401, 0.062], [9.098, 10.196, 2.984], [5.415, 1.311, 5.783], [2.69, 12.001, 10.071], [10.418, 1.112, 0.72], [11.187, 6.697, 4.553], [5.006, 5.981, 7.301], [8.021, 4.409, 9.669], [2.64, 7.326, 3.901], [4.018, 11.67, 13.874], [14.494, 7.663, 1.092], [11.63, 4.482, 7.37], [3.172, 3.677, 11.921], [10.653, 13.933, 11.055], [2.457, 14.295, 7.047], [10.694, 8.153, 0.386]]}}, "run_times": ["melt and quench on a learned NEP in LAMMPS, and an anneal on PET-MAD-S 1.6, 6 runs (98 to 102 atoms): 1,105 to 1,168 s each on 4 vCPUs (AMD EPYC).", "r²SCAN+rVV10 relaxation in VASP, 6 runs (98 to 102 atoms): 427 to 1,796 s each on 16 vCPUs (AMD EPYC, Intel Xeon).", "r²SCAN response to a field in VASP, 4 runs (98 to 102 atoms): 1,009 to 3,804 s each on 16 vCPUs (AMD EPYC, Intel Xeon).", "r²SCAN+rVV10 force constants in VASP, 4 runs (98 to 102 atoms): 586 to 1,095 s each on 16 vCPUs (AMD EPYC).", "r²SCAN+rVV10 elastic constants in VASP, 6 runs (98 to 102 atoms): 1,017 to 1,761 s each on 16 vCPUs (AMD EPYC, Intel Xeon).", "HSE06 levels in VASP, 4 runs (98 to 102 atoms): 176 to 286 s each on 16 vCPUs (AMD EPYC, Intel Xeon).", "r²SCAN optical spectrum in VASP, 4 runs (98 to 102 atoms): 493 to 1,048 s each on 16 vCPUs (AMD EPYC, Intel Xeon)."]}